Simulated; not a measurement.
{"formula": "VOF3", "space_group": "P2_12_12_1", "property": "effective masses", "method": {"name": "r²SCAN+rVV10 without spin–orbit coupling or phonons, as the bare bands' conductivity masses, averaged over each edge's carriers at 300 K", "program": "The DFT code and BoltzTraP2 26.3.1"}, "notes": ["A carrier's mass is the harmonic mean over directions.", "The distance to the next band is the least at one k-point, among the states within 0.1 eV of the edge.", "Coordinates of k are in the reciprocal axes of the conventional cell.", "The remaining notes are on the crystal's structure and ground state.", "In our tests on thirteen oxides of pentavalent V, the gap in r²SCAN was from 13% narrower than the measured one to 30% wider, and more often wider."], "caution": "Some of these results are doubtful; see the notes after them.", "values": {"electron_mass_mₑ": 21, "electron_masses_by_direction_mₑ": {"along a": 14, "along b": 25, "along c": 31}, "electron_density_of_states_mass_mₑ": 25, "effective_density_of_conduction_states_at_300_K_per_cm3": 3.1e+21, "conduction_bottom_at": "near k = (0, 0.4, 0.25)", "distance_to_the_next_conduction_band_eV": 0.0, "hole_mass_mₑ": 5.8, "hole_masses_by_direction_mₑ": {"along a": 3.2, "along c": 7.8, "along b": 13}, "hole_density_of_states_mass_mₑ": 5.7, "effective_density_of_valence_states_at_300_K_per_cm3": 3.4e+20, "valence_top_at": "Γ", "distance_to_the_next_valence_band_eV": 0.0}, "structure": {"cell": {"a": 5.52, "b": 4.733, "c": 8.937}, "sites": [["V", "4a", 0.1809, 0.1014, 0.1095], ["O", "4a", 0.1378, 0.7408, 0.4973], ["F", "4a", 0.0956, 0.3832, 0.2349], ["F", "4a", 0.1223, 1.0527, 0.7334], ["F", "4a", 0.1095, 0.7975, 0.011]], "relaxed_in": "r²SCAN+rVV10", "starting_structure": "a calculated one from the Materials Project"}, "ground_state": {"method": "r²SCAN+rVV10", "program": "dft", "energy_above_hull_meV_per_atom": 6, "magnetic_order": "none"}, "notes_on_the_results": {"notes": ["HSE06 puts the conduction bottom at zone-boundary point k = (0, 0, 0.5), so the electrons' masses may differ from these.", "The remaining notes are on the crystal's structure and ground state.", "The crystal's relaxation moved far from the starting structure.", "The crystal's strongest bonds, judged by their lengths, formed chains before its relaxation, and now form a three-dimensional network.", "The crystal lies 6 meV per atom above another structure of this formula, one from our own calculations in space group P2_1/c."], "on_the_method": {"known_error": "We have no test on bands as narrow as its electrons' and holes', whose masses depend strongly on the functional, and whose real carriers often hop as small polarons."}}, "run_times": {"this_property": ["r²SCAN+rVV10 single point with band energies, 5 runs (20 atoms, 48 k-points): from 10 s (bands at 54 k-points) to 36 s (bands at 320 k-points) on 16 vCPUs (AMD EPYC), summing to 2.0 min.", "r²SCAN+rVV10 single point with band energies (20 atoms, 48 k-points, bands at 1 k-point): 12 s on 4 vCPUs (AMD EPYC).", "BoltzTraP2, band interpolation and Boltzmann transport (20 atoms, 14 bands, 304 irreducible k-points): 9 s on 4 vCPUs (AMD EPYC).", "Together these used 33 vCPU-minutes."]}}